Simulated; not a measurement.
{"formula": "La4Au9Al13", "space_group": "P-6m2", "property": "optical response and colour of a metal", "method": {"name": "r²SCAN", "program": "dft", "known_error": "In our tests on 21 metals, its reflectance near 633 nm missed the measured one by 4 percentage points in the median, but by 19 to 28 in copper, TiN and AuAl₂, and in an earlier test by 38 in VN."}, "notes": ["The spectrum is that of independent particles, without local fields or spin–orbit coupling. The free electrons' damping isn't calculated, but taken as 0.1 eV. The transitions between bands are smeared by 0.1 eV, and their lifetimes, which would smooth peaks and dips, are left out.", "A reflectance is a flat surface's at normal incidence, and the colour is that of its mirror reflection in daylight. They and ε are means over polarisations. The film is free-standing and has that mean ε, and the sunlight is AM1.5G. The sphere is far smaller than the wavelength, and a value for a range is a mean over photon energy.", "r²SCAN puts the filled d bands of Au too high, so any transitions from them begin too low, in a true metal by some tenths of an eV. r²SCAN misplaces the f levels of La, so the transitions from or to them are unreliable.", "The lowest plasmon is taken as the first energy at which ε₁ rises through zero with an ε₂ under 2, or under 5 if that zero is sharp. The strongest peak of energy loss can lie far higher. Over 8 eV ε₁ often grazes zero, so the plasmon can be many eV wide, and another zero could have counted. Its energy hasn't been tested against measurement."], "structure": {"cell": {"a": 11.726, "c": 4.287}, "sites": [["La", "1a", 0, 0, 0], ["La", "3k", 0.4627, 0.5373, 0.5], ["Au", "3j", 0.2077, 0.7923, 0], ["Au", "3j", 0.5816, 0.4184, 0], ["Au", "3k", 0.8753, 0.1247, 0.5], ["Al", "1c", "1/3", "2/3", 0], ["Al", "3k", 0.1346, 0.8654, 0.5], ["Al", "3k", 0.7486, 0.2514, 0.5], ["Al", "6l", 0.3232, 0.0432, 0]], "relaxed_in": "r²SCAN", "starting_structure": "a guess, made by putting other elements into another crystal's structure, and relaxing or resizing it with learned potentials"}, "values": {"unscreened_plasma_energy_of_free_electrons_eV": 3.63, "least_unscreened_plasma_energy_over_polarisations_eV": 2.67, "polarisation_of_plasmon_and_onset": "along c", "lowest_plasmon_eV": 13.66, "interband_onset_eV": null, "reflectance_percent": {"450 nm": 51, "550 nm": 51, "633 nm": 52, "650 nm": 53}, "permittivity_at_633_nm": {"ε1": -1.5, "ε2": 16}, "interband_ε2": {"0.5 eV": 88, "0.75 eV": 58, "1 eV": 37, "1.25 eV": 27, "1.5 eV": 22, "2 eV": 16, "3 eV": 14, "5 eV": 7.0}, "plasmonic_quality_−ε1/ε2_at_633_nm": 0.09, "colour_CIELAB": {"L*": 77, "a*": 0, "b*": 0, "C*": 0}, "sunlight_absorbed_by_an_opaque_piece_percent": 40, "daylight_through_a_10_nm_film_percent": 26, "width_of_hyperbolic_range_eV": 0.0, "absorption_of_a_small_sphere_in_water_um2_per_um3": {"400 to 700 nm": 16, "700 to 1350 nm": 5.6}, "mean_interband_ε2_from_800_to_2500_nm": 43}, "ground_state": {"method": "r²SCAN", "program": "dft", "energy_above_hull_meV_per_atom": 0, "magnetic_order": "none"}, "notes_on_the_results": {"notes": ["The free electrons' plasma energy is 3.63 eV (2.7 across c and 5.0 along c). The plasmon is given for light polarised along c, where the crystal conducts best. That polarisation's ε₁ first rises through zero at 2.13 eV, but with an ε₂ of 14 that is too damped to count as a plasmon. The lowest zero that is sharp, or has little loss, is the plasmon at 13.66 eV.", "For light polarised along c, the ε₂ of the transitions between bands is already over 1 at 0.3 eV, the lowest energy that is looked at, so no onset is given. A clear window, in which it stays under 1 just above the plasmon, is looked for only where the plasmon lies under 5 eV.", "At 633 nm, depending on the polarisation, it reflects 53% across c and 50% along c, a contrast of 3 points.", "The absorption of a small sphere of it in water has no strong, clear peak between 0.5 and 5 eV, but rises to 76 μm² per μm³ by 5 eV. The sphere's plasmon needs ε₁ near −3.5 and a small ε₂.", "From 2.14 eV to 2.71 eV, ε₁ is negative for one polarisation and positive for another. But to count as hyperbolic it has to be larger in size than ε₂ in both, and no such range is 0.05 eV wide. Within that stretch it comes nearest at 2.44 eV, where ε is −1.8 + 18i across c and 1.4 + 16i along c."]}, "run_times": {"this_property": ["r²SCAN single point with independent-particle optics (26 atoms, 160 k-points, 326 bands, k·p interpolation between the k-points): 1.7 min on 16 vCPUs (AMD EPYC)."]}}